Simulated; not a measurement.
{"formula": "TiTa2Mo", "space_group": "P4/mmm", "property": "magnetic moments under pressure", "method": {"name": "r²SCAN, from cells of slightly less and more volume with the shape and atoms relaxed, at 0 K", "program": "dft", "known_error": "In our tests of r²SCAN on three strongly magnetic metals, the net moment's fall with pressure was within 12% of the measured one in two of them, but three times too small in YFe₂, and in 29 crystals whose d ln m/d ln V was 1 or more, another meta-GGA found no magnetic order in half, and typically differed by a factor of two in the rest."}, "notes": ["The values leave out spin–orbit coupling."], "caution": "Some of these results are doubtful; see the notes after them.", "structure": {"cell": {"a": 3.228, "c": 6.581}, "sites": [["Ti", "1a", 0, 0, 0], ["Ta", "2h", 0.5, 0.5, 0.2635], ["Mo", "1b", 0, 0, 0.5]], "relaxed_in": "r²SCAN", "starting_structure": "a calculated one from the Alexandria database"}, "values": {"log_moment_slope_with_log_volume": 9.02, "hydrostatic_bulk_modulus_GPa": 177}, "ground_state": {"method": "r²SCAN", "program": "dft", "energy_above_hull_meV_per_atom": 63, "magnetic_order": "antiferromagnetic"}, "notes_on_the_results": {"notes": ["With 2% less and more volume (steps of 0.02 in ln V), and the shape and atoms relaxed, in the same magnetic order, the pressure changes by +3.69 and −3.41 GPa, which is a bulk modulus of 177 GPa. Each 1% of volume changes a by 0.32% and c by 0.37%.", "The integral of the spin density's size, which is 0.25 μB per atom, changes by −18.93% when squeezed and by +17.14% when stretched, so d ln m/d ln V is 9.02.", "Its elastic constants didn't settle whether the structure is mechanically stable, and these results are for it with its symmetry kept.", "The remaining notes are on the crystal's structure and ground state.", "DFT often gives a metal weak moments that the real one lacks, so this one's may not be real."]}, "run_times": {"this_property": ["r²SCAN relaxation in a fixed cell, 9 runs (8 atoms, 800 k-points, spin-polarised): from 19 s (2 steps) to 53 s (3 steps) on 16 vCPUs, summing to 4.9 min."]}}